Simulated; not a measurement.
{"formula": "ZrTiAs", "space_group": "I4/mmm", "property": "phonon spectrum", "method": {"name": "harmonic phonons by finite displacements in r²SCAN", "program": "The DFT code for the forces and phonopy 4.13 for the interpolation, with our own scripts for the force constants and sums", "known_error": "In our tests on crystals that r²SCAN makes metals without moments, the entropy at 298 K was typically 2% from the measured one and at worst 13% too low (13 crystals), the highest optical frequency at Γ, without any longitudinal shift, typically 4% and at worst 14% (14), and the zone's boundary wasn't tested."}, "notes": ["The force constants are from frozen waves at 4 distinct wavevectors, on a superlattice that is at least 7 Å across.", "The electrons are smeared by 0.15 eV, which weakens any anomaly that comes from the Fermi surface.", "On a superlattice under 10 Å across the displacements may be off by 5% or more, since it has few of the long waves on which they rest.", "The sums over the modes are given whether or not the crystal survives to each temperature, and leave out anharmonicity, thermal expansion and the electrons' part.", "The k-points can move a metal's low modes far: in our tests a denser mesh raised one by half in one metal, and made a large imaginary one real in another.", "An instability that the Fermi surface causes between the calculated wavevectors could be missed, as could a weak one to a uniform strain.", "The Debye temperature is that of a Debye spectrum with the same mean frequency, and can lie far from the usual one, which rests on the sound waves.", "The dispersion's lines are in the reciprocal axes of the conventional cell, and run from Γ up to the wave that doubles the primitive cell. A point with * is interpolated, which is least sure for the lowest branches, and can make a real mode imaginary. On a superlattice under 10 Å across, a low mode with * can be off by half or more, as one was in our test of HfVGe.", "Wavevectors q are in the reciprocal axes of the conventional cell."], "values": {"has_imaginary_modes": false, "highest_frequency_cm-1": 353, "optical_frequencies_at_gamma_cm-1": [116, 116, 178, 178, 181, 205, 213, 223, 223, 236, 236, 257, 272, 351, 351], "frequencies_at_zone_boundary_cm-1": {"q = (0, 0, 1)": [60, 60, 87, 87, 123, 138, 175, 175, 187, 229, 229, 231, 235, 235, 267, 270, 353, 353], "q = (1/2, 1/2, 0)": [93, 130, 134, 135, 142, 164, 167, 179, 205, 210, 219, 223, 241, 243, 279, 282, 315, 337], "q = (1/2, 0, 1/2)": [132, 136, 165, 166, 168, 169, 169, 192, 193, 206, 208, 208, 223, 236, 270, 276, 277, 278]}, "dispersion_cm-1": {"(ζ, 0, 0)": {"ζ = 0": [0, 0, 0, 116, 116, 178, 178, 181, 205, 213, 223, 223, 236, 236, 257, 272, 351, 351], "ζ = 1/4*": [79, 88, 122, 136, 137, 162, 178, 186, 206, 214, 216, 219, 221, 236, 268, 273, 319, 320], "ζ = 1/2*": [134, 134, 165, 167, 167, 168, 169, 193, 193, 204, 208, 208, 223, 236, 271, 273, 277, 279], "ζ = 3/4*": [98, 100, 117, 124, 143, 166, 181, 182, 185, 219, 220, 221, 226, 230, 270, 276, 321, 322], "ζ = 1": [60, 60, 87, 87, 123, 138, 175, 175, 187, 229, 229, 231, 235, 235, 267, 270, 353, 353]}, "(ζ, ζ, 0)": {"ζ = 0": [0, 0, 0, 116, 116, 178, 178, 181, 205, 213, 223, 223, 236, 236, 257, 272, 351, 351], "ζ = 1/8*": [50, 57, 96, 120, 134, 168, 176, 181, 203, 220, 221, 223, 230, 234, 263, 273, 326, 344], "ζ = 1/4*": [87, 110, 127, 149, 162, 167, 171, 180, 183, 222, 222, 223, 227, 255, 270, 273, 273, 333], "ζ = 3/8*": [105, 133, 134, 144, 150, 155, 167, 192, 192, 206, 223, 226, 230, 245, 276, 280, 298, 332], "ζ = 1/2": [93, 130, 134, 135, 142, 164, 167, 179, 205, 210, 219, 223, 241, 243, 279, 282, 315, 337]}, "(0, 0, ζ)": {"ζ = 0": [0, 0, 0, 116, 116, 178, 178, 181, 205, 213, 223, 223, 236, 236, 257, 272, 351, 351], "ζ = 1/4*": [18, 18, 35, 113, 113, 178, 178, 182, 196, 219, 224, 224, 236, 236, 259, 272, 351, 351], "ζ = 1/2*": [36, 36, 68, 105, 105, 177, 177, 179, 184, 226, 226, 226, 235, 235, 262, 271, 352, 352], "ζ = 3/4*": [52, 52, 94, 94, 100, 157, 176, 176, 186, 228, 228, 229, 235, 235, 266, 271, 353, 353], "ζ = 1": [60, 60, 87, 87, 123, 138, 175, 175, 187, 229, 229, 231, 235, 235, 267, 270, 353, 353]}}, "density_of_states": {"bin_width_cm-1": 20, "percent_of_modes": [0, 0, 1, 1, 2, 4, 9, 9, 12, 10, 11, 14, 3, 12, 3, 2, 3, 1]}, "mean_frequency_cm-1": 202, "mean_frequency_by_element_cm-1": {"Zr": 170, "Ti": 240, "As": 196}, "debye_temperature_of_the_mean_frequency_K": 387, "widest_gap_cm-1": 0, "zero_point_energy_meV_per_atom": 37.6, "vibrational_free_energy_meV_per_atom": {"50 K": 37, "100 K": 35, "200 K": 21, "298 K": -3, "600 K": -120, "1000 K": -333}, "vibrational_entropy_J_per_K_mol_atoms": {"50 K": 1.4, "100 K": 7.2, "200 K": 19.3, "298 K": 28.0, "600 K": 44.7, "1000 K": 57.3}, "isochoric_heat_capacity_J_per_K_mol_atoms": {"50 K": 4.1, "100 K": 13.2, "200 K": 20.8, "298 K": 22.9, "600 K": 24.4, "1000 K": 24.8}, "isochoric_specific_heat_at_298_K_J_per_g_K": 0.321, "mean_on_site_force_constant_N_per_m": {"Zr": 165, "Ti": 176, "As": 182}, "rms_displacement_along_one_axis_at_298_K_Å": {"Zr": 0.062, "Ti": 0.068, "As": 0.062}, "rms_displacement_along_one_axis_at_0_K_Å": {"Zr": 0.034, "Ti": 0.041, "As": 0.036}, "rms_displacement_by_axis_at_298_K_Å": {"Zr": {"c": 0.06, "perpendicular to c": 0.063}, "Ti": {"c": 0.06, "perpendicular to c": 0.072}, "As": {"c": 0.062, "perpendicular to c": 0.062}}}, "structure": {"cell": {"a": 3.778, "c": 14.875}, "sites": [["Zr", "4e", 0, 0, 0.1791], ["Ti", "4c", 0, 0.5, 0], ["As", "4e", 0, 0, 0.3709]], "relaxed_in": "r²SCAN", "starting_structure": "a measured one from the Crystallography Open Database"}, "ground_state": {"method": "r²SCAN", "program": "dft", "energy_above_hull_meV_per_atom": 0, "magnetic_order": "none"}, "notes_on_the_results": {"notes": ["The zone's boundary is listed only where a wave doubles the cell. The softest mode there has 38% of its kinetic energy on Zr, 33% on As and 29% on Ti, and moves the atoms mostly perpendicular to c. Ti moves furthest.", "The spectrum has no gap wider than 6 cm⁻¹."]}, "run_times": {"this_property": ["r²SCAN single point (6 atoms, 800 k-points): 10 s on 4 vCPUs (AMD EPYC).", "r²SCAN single point, 19 runs: from 12 s (6 atoms, 800 k-points) to 72 s (12 atoms, 400 k-points) on 16 vCPUs, summing to 14 min.", "phonopy, phonon spectrum and thermal properties from given force constants (6 atoms): 2 s on 4 vCPUs (AMD EPYC).", "phonopy, phonon density of states from given force constants (6 atoms): 1 s on 4 vCPUs (AMD EPYC).", "phonopy, phonon dispersion from given force constants (6 atoms): 1 s on 4 vCPUs (AMD EPYC).", "Together these used 3.7 vCPU-hours."]}}